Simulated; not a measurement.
{"formula": "Ca4NiPt", "space_group": "C2/c", "property": "orbital make-up of the electronic states", "method": {"name": "r²SCAN, with Löwdin's projections of the states", "program": "our DFT code", "known_error": "In our tests on 61 crystals, our DFT code and VASP agreed within 0.05 eV on a centre and 1 point on a share nine times in ten, but another choice of orbitals often changes a share by 10 to 60% of itself, and typically moves a centre by 0.1 eV, or by 0.3 for an early metal's d and 0.7 for a metal's p."}, "notes": ["Our DFT code projects the states on free atoms' orbitals, made orthogonal by Löwdin's method, and our own script averages over energy, so counts and shares are approximate.", "A shell's centre is the mean energy of the middle 80% of its filled states, over all its element's atoms, and its marks are the means around their 10% and 90% points. Its count includes its share of the bonds, so a formally empty shell has one too.", "Energies are from the Fermi level, and states are counted down to −12 eV. A shell may have gaps between its marks, so its centre is a mean and needn't be a level. Weight in a distant band can pull a mark far out, and the centre too.", "Densities of states are of both spins, and are converged to about 5%, except beside narrow peaks and in dips. Those at the Fermi level are averaged over about 0.1 eV, so beside a steep edge they take in its tail.", "The empty d shell of Ca is projected on for the shares, and not for the counts.", "The d shell of Ca is wide enough to take in part of the neighbours' states, so its weight at the Fermi level can be too high.", "These states are calculated without spin–orbit coupling, which would split Pt 5d."], "caution": "Some of these results are doubtful; see the notes after them.", "values": {"filled_shells": {"Ni 3d": {"electrons_per_atom": 9.2, "centre_eV": -1.47, "lower_mark_eV": -1.8, "upper_mark_eV": -1.0}, "Pt 5d": {"electrons_per_atom": 9.5, "centre_eV": -3.09, "lower_mark_eV": -3.3, "upper_mark_eV": -2.8}}, "states_at_the_fermi_level_per_eV_per_atom": 0.49, "mean_states_per_eV_per_atom_in_ranges_from_the_fermi_level": {"−1.5 to 0 eV": 0.91, "−0.3 to 0 eV": 0.41, "0 to 0.3 eV": 0.56, "0 to 1.5 eV": 0.82}, "shares_at_the_fermi_level_percent": {"Ca 3d": 46, "Ni 3d": 9, "Pt 5d": 3, "the rest": 41}, "states_at_the_fermi_level_per_eV_per_atom_of_its_element": {"Ca 3d": 0.34, "Ni 3d": 0.28, "Pt 5d": 0.079}}, "structure": {"cell": {"a": 9.189, "b": 13.353, "c": 6.46, "beta": 125.14}, "sites": [["Ca", "8f", 0.1303, 0.1807, 0.0987], ["Ca", "8f", 0.198, 0.4434, 0.2616], ["Ni", "4e", 0, 0.0037, 0.25], ["Pt", "4e", 0, 0.635, 0.25]], "relaxed_in": "r²SCAN", "starting_structure": "a calculated one from the Alexandria database"}, "ground_state": {"method": "r²SCAN", "program": "our DFT code", "energy_above_hull_meV_per_atom": 74, "magnetic_order": "ferromagnetic", "kind_of_order_is_decided_in_this_method": false}, "notes_on_the_results": {"notes": ["Within 1.5 eV of the Fermi level the density of states, per eV and atom and averaged over about 0.1 eV, is highest (2.49) at the lower end of that range. Within 1.5 eV of the Fermi level it is lowest (0.39) at −0.20 eV.", "The rest of the states lies in shells that aren't named, such as most elements' outer s, or in no orbital, as between the atoms. At the Fermi level it is so large that the named shells are a poor description. Most metals' empty p shells aren't projected on, so their neighbours' counts and shares take in part of that weight.", "The remaining notes are on the crystal's structure and ground state.", "The magnetic order is undecided, since the lowest states are too close to rank with confidence. DFT often gives a metal weak moments that the real one lacks, so this one's may not be real."]}, "run_times": {"this_property": ["Our DFT code, r²SCAN single point with density of states, 2 runs (12 atoms, 6×6×6 k-mesh, 12×12×12 k-mesh for the density of states, spin-polarised): 3.6 to 3.9 min each on 16 vCPUs (AMD EPYC).", "Of these, the runs added for the analysis of the shells (methods run: r²SCAN) used 62 vCPU-minutes.", "Of these, the runs added for the analysis of the Fermi level (methods run: r²SCAN) used 57 vCPU-minutes.", "A calculation may also rest on runs that weren't added for it."]}}